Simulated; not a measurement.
{"formula": "Rb3GeSe3", "space_group": "C2/m", "property": "Bader charges", "method": {"name": "r²SCAN+rVV10, with Bader's analysis of the density", "program": "our DFT code", "known_error": "In our tests on over 100 crystals, our DFT code's and VASP's mean charges of an element differed by 0.01 e in the median, and by about 0.3 e at most, in perchlorates, where our DFT code's match a calculation with all the electrons."}, "notes": ["A Bader charge is not an oxidation state: in a salt it's usually smaller, and in an alloy it also counts how the atoms share the space.", "Our own script averages the atoms' charges, and gives any maximum of the density on a bond between two like atoms of a non-metal or metalloid to those atoms.", "The remaining notes are on the crystal's structure and ground state.", "The gap in r²SCAN+rVV10 is typically 20 to 30% too narrow, by our tests."], "structure": {"cell": {"a": 9.294, "b": 13.208, "c": 8.609, "beta": 115.82}, "sites": [["Rb", "4e", 0.25, 0.25, 0], ["Rb", "4h", 0, 0.1645, 0.5], ["Rb", "4i", 0.2837, 0, 0.3185], ["Ge", "4i", 0.3863, 0, 0.8517], ["Se", "4i", 0.1372, 0, 0.8674], ["Se", "8j", 0.0959, 0.3534, 0.2972]], "relaxed_in": "r²SCAN+rVV10", "starting_structure": "a calculated one, made by putting other elements into a structure from the Materials Project or the Crystallography Open Database and relaxing it with the learned potential PET-OMat"}, "values": {"mean_charges_e": {"Rb": 0.8, "Ge": 0.78, "Se": -1.06}, "mean_basin_volumes_Å3": {"Rb": 29.7, "Ge": 17.2, "Se": 43.3}}, "ground_state": {"method": "r²SCAN+rVV10", "program": "our DFT code", "energy_above_hull_meV_per_atom": 0, "magnetic_order": "none"}, "run_times": {"this_property": ["Our DFT code, r²SCAN+rVV10 single point with Bader charges (14 atoms, 84 k-points): 39 s on 16 vCPUs (Intel Xeon)."]}}